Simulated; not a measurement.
{"formula": "FePt4CuGa2", "space_group": "P4/mmm", "property": "magnetic ground state among collinear orders", "method": {"name": "r²SCAN", "program": "dft", "known_error": "On metals of V to Ni other than oxides and halides in our tests, it told rightly whether a magnet has a net moment or is an antiferromagnet in 82 of 96, made strong magnets' net moments 14% too large on average, and gave moments to 13 of 22 that have no magnetic order. Its competing phases and elements may have used any of our builds. Put on one zero, their energies agreed within 0.13 meV per atom in nine of ten, but about one magnetic run in fifty ended in another state."}, "notes": ["The moments are spins alone, and a site's is that within a sphere whose radius is about 0.4 of its atom's shortest bond.", "The values with spin–orbit coupling rest on a further run, with no atom moved and the spins started along c. All the others leave it out.", "Moments that are too large can reverse the polarisation's sign, as they do in iron.", "r²SCAN puts the magnetic metals Cr, Fe and Co too low in energy beside many of their compounds, so one that has been made can seem unstable, most of all where that element is among its competing phases.", "In our tests r²SCAN made most magnetic metals' net moments too large, a few by over half. A weak moment can be several times too large, and even a large one may not be real."], "caution": "Some of these results are doubtful; see the notes after them.", "values": {"magnetic_order": "ferromagnetic", "kind_of_order_is_decided_in_this_method": true, "net_moment_μB_per_formula_unit": 3.52, "magnetisation_T": 0.36, "site_moments_μB": {"Fe": 3.29, "Pt": 0.09}, "spin_polarisation_at_fermi_level_percent": -24, "with_spin_orbit": {"sizes_of_spin_moments_μB": {"Fe": 3.3}, "net_spin_moment_μB_per_formula_unit": 3.58}, "without_it_on_the_same_k_points": {"sizes_of_spin_moments_μB": {"Fe": 3.32}, "net_spin_moment_μB_per_formula_unit": 3.62}, "list_of_orders": [{"order": "parallel spins", "energy_meV_per_magnetic_atom": 0}, {"order": "spins opposed in none of the Fe–Fe pairs at 4.51 Å and half at 5.59 Å", "energy_meV_per_magnetic_atom": 20}, {"order": "spins opposed in none of the Fe–Fe pairs at 4.51 Å and all at 5.59 Å", "energy_meV_per_magnetic_atom": 23}, {"order": "spins opposed in half of the Fe–Fe pairs at 4.51 Å and none at 5.59 Å", "energy_meV_per_magnetic_atom": 77}, {"order": "spins opposed in all of the Fe–Fe pairs at 4.51 Å and all at 5.59 Å", "energy_meV_per_magnetic_atom": 126}]}, "structure": {"cell": {"a": 4.509, "c": 5.587}, "sites": [["Fe", "1a", 0, 0, 0], ["Pt", "4i", 0, 0.5, 0.2487], ["Cu", "1d", 0.5, 0.5, 0.5], ["Ga", "1b", 0, 0, 0.5], ["Ga", "1c", 0.5, 0.5, 0]], "relaxed_in": "r²SCAN", "starting_structure": "a calculated one from the Open Quantum Materials Database"}, "ground_state": {"method": "r²SCAN", "program": "dft", "energy_above_hull_meV_per_atom": 49}, "notes_on_the_results": {"notes": ["By their coarse meshes of k-points, the list's energies can be several meV off.", "The polarisation is averaged over about 0.1 eV, and is negative since it favours the minority spin.", "In a separate calculation of its elastic constants at 0 K, a strain lowered the structure's energy, so it came out mechanically unstable. These values are for it undistorted.", "This is the lowest state found from eight collinear starts. The list's distances and energies, per Fe, are from rougher runs with fewer k-points, on the structure relaxed from parallel spins. With the two compared states relaxed and with the full k-points, the best other state (spins opposed in none of the pairs at 4.51 Å and all at 5.59 Å) lies 12.1 meV per Fe higher. The list leaves out further states, from +100 up."]}}